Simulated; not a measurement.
{"formula": "La2Ru3Zn", "space_group": "R-3m", "property": "magnetic moments under pressure", "method": {"name": "r²SCAN, from cells of slightly less and more volume with the shape and atoms relaxed, at 0 K", "program": "dft", "known_error": "In our tests of r²SCAN on three strongly magnetic metals, the net moment's fall with pressure was within 12% of the measured one in two of them, but three times too small in YFe₂, and in 29 crystals whose d ln m/d ln V was 1 or more, another meta-GGA found no magnetic order in half, and typically differed by a factor of two in the rest."}, "notes": ["The remaining notes are on the crystal's structure and ground state.", "r²SCAN can give a metal moments that are too large, or that the real one lacks, and can choose the wrong order."], "caution": "The crystal's structure or ground state is in some doubt; see the notes after the results.", "structure": {"cell": {"a": 5.471, "c": 13.18}, "sites": [["La", "6c", 0, 0, 0.3776], ["Ru", "9d", 0.5, 0, 0.5], ["Zn", "3a", 0, 0, 0]], "relaxed_in": "r²SCAN", "starting_structure": "a calculated one from the Alexandria database"}, "values": {"log_moment_slope_with_log_volume": 2.48, "hydrostatic_bulk_modulus_GPa": 121}, "ground_state": {"method": "r²SCAN", "program": "dft", "energy_above_hull_meV_per_atom": 44, "magnetic_order": "antiferromagnetic", "kind_of_order_is_decided_in_this_method": false}, "notes_on_the_results": {"notes": ["With 2% less and more volume (steps of 0.02 in ln V), and the shape and atoms relaxed, in the same magnetic order, the pressure changes by +2.52 and −2.30 GPa, which is a bulk modulus of 121 GPa. Each 1% of volume changes a by 0.28% and c by 0.45%.", "The integral of the spin density's size, which is 0.47 μB per atom, changes by −4.90% when squeezed and by +5.03% when stretched, so d ln m/d ln V is 2.48.", "The remaining notes are on the crystal's structure and ground state.", "The magnetic order is undecided, since the lowest states are too close to rank with confidence.", "The ground state leaves out spin–orbit coupling, which is strong on Ru, and can change or remove the moments, and with them the order and any gap."]}, "run_times": {"this_property": ["r²SCAN relaxation in a fixed cell, 5 runs (12 atoms, 500 k-points, spin-polarised): from 26 s (1 step) to 60 s (3 steps) on 16 vCPUs, summing to 3.4 min."]}}